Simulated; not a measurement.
{"material": "amorphous Ti₀.₆Si₀.₄O₂ on GaN", "family": "amorphous insulators on GaN and silicon carbide", "design": {"channel": "GaN", "host": "Ti", "guest": "Si", "share": 0.4, "nitrogen": 0}, "what": "one cell of amorphous Ti₀.₆Si₀.₄O₂", "formula": "Ti21O70Si14", "method": "Quenched from the melt with the learned potential PET-MAD, which also gave the vibrations, and relaxed with its cell in r²SCAN (our DFT code). The gap with vibrations is from one snapshot, so its difference from the gap at rest is noisy. A gap is at Γ. It passes over one filled level for every 20 anions, and up to as many empty ones that are spread over fewer than ten atoms. The optical permittivity is from r²SCAN in VASP.", "check_against_measurements": {"summary": "Barriers for holes were compared with 18 photoemission values from three groups, mostly of simple oxides on GaN. A change of insulator within one group's values was 0.63 eV off, against 1.03 eV for predicting no change, but among the metal oxides alone it was hardly better than predicting no change. Barriers for electrons failed the same check (1.6 eV off, no better than no change), and oxynitrides, the interface's own dipole and the other properties are unchecked.", "properties": {"barrier for holes": {"bar": "missed, with an error in a change of 0.63 eV, where 0.5 was allowed and predicting no change gives 1.03", "least_change_taken_as_resolved": "0.65 eV"}}, "failed": {"barrier for electrons": "an error in a change of 1.63 eV, against a bar of 0.50 and 1.60 for predicting no change"}}, "known_limit": "Against 12 measured cases on GaN and SiC, ten of this method's conduction edges were within about 0.8 eV, as often high as low. MgO's was about 3 eV too low, and that of an oxide of Al and Ti 1.5 eV too high. So a change in the barrier for electrons between insulators was no better than predicting none.", "caveats": ["By our own rule, a cell is partly crystallised if its cations' strongest Bragg peak is over half a perfect crystal's. Glassy ones have 0.15 to 0.4 of it, and some lie between.", "The hybrid's gaps of these glasses can miss those of real films by about 2 eV either way. Silica's is 9.9 eV against a measured 8.9 (Afanas'ev and Stesmans, 2000), and MgO's barriers on GaN are 2.3 eV for holes and 0.1 for electrons, against a measured 1.2 and 2.8 (Supardan and colleagues, 2019)."], "quench_ps": 13.8, "partly_crystallised": false, "density_g_cm3": 2.748, "optical_permittivity_zz": 3.315, "gap_ev": {"r2scan": 3.663, "hse06": 4.891, "dielectric_dependent_pbe0": 6.19, "dielectric_dependent_pbe0_with_vibrations": 6.011}, "cations": {"Si": {"anions_around": 4.0, "median_bond_angstrom": 1.624}, "Ti": {"anions_around": 4.952, "median_bond_angstrom": 1.848}}, "largest_force_left_ev_angstrom": 0.042, "structure_from_learned_potential": {"lattice_angstrom": [[11.452, 0.0, 0.0], [0.0, 11.452, 0.0], [0.0, 0.0, 11.452]], "sites_fractional": [["O", 0.526, 0.7374, 0.0074], ["O", 0.5093, 0.7855, 0.3834], ["O", 0.1036, 0.8259, 0.4192], ["O", 0.8144, 0.38, 0.5073], ["O", 0.9395, 0.5053, 0.7084], ["O", 0.3208, 0.3944, 0.9368], ["Si", 0.2234, 0.4211, 0.0386], ["Ti", 0.6064, 0.315, 0.0694], ["Ti", 0.7738, 0.9773, 0.5643], ["Si", 0.2083, 0.7735, 0.3433], ["Si", 0.941, 0.687, 0.0083], ["Si", 0.4325, 0.6658, 0.3813], ["Ti", 0.0073, 0.4331, 0.8492], ["O", 0.1287, 0.577, 0.827], ["O", 0.4972, 0.2469, 0.1597], ["O", 0.5503, 0.4561, 0.6484], ["Ti", 0.8865, 0.2139, 0.148], ["O", 0.2922, 0.8774, 0.2852], ["O", 0.4854, 0.577, 0.4749], ["Ti", 0.4517, 0.0017, 0.6297], ["O", 0.8095, 0.0812, 0.1823], ["O", 0.6824, 0.9427, 0.9983], ["Ti", 0.7975, 0.9187, 0.8908], ["Si", 0.4319, 0.4874, 0.5704], ["O", 0.8896, 0.7653, 0.7226], ["O", 0.9194, 0.9243, 0.5225], ["O", 0.942, 0.9415, 0.3005], ["O", 0.4107, 0.9357, 0.9498], ["O", 0.3178, 0.2166, 0.3565], ["O", 0.7114, 0.6223, 0.6785], ["Ti", 0.9931, 0.6427, 0.74], ["Ti", 0.6004, 0.3166, 0.7859], ["O", 0.1538, 0.6939, 0.2405], ["Ti", 0.884, 0.1514, 0.7884], ["O", 0.11, 0.3771, 0.7269], ["O", 0.0787, 0.7094, 0.0265], ["O", 0.6487, 0.2748, 0.3661], ["O", 0.4368, 0.2939, 0.7691], ["Si", 0.345, 0.2434, 0.4928], ["O", 0.0425, 0.1048, 0.771], ["O", 0.2526, 0.3257, 0.14], ["O", 0.029, 0.177, 0.0712], ["O", 0.4323, 0.6135, 0.2489], ["Ti", 0.6078, 0.1337, 0.441], ["O", 0.3153, 0.7516, 0.818], ["O", 0.9035, 0.0593, 0.923], ["O", 0.8876, 0.6484, 0.1342], ["Si", 0.6085, 0.5522, 0.741], ["O", 0.5137, 0.6394, 0.7926], ["O", 0.3328, 0.5426, 0.651], ["Si", 0.3372, 0.273, 0.8669], ["O", 0.5573, 0.467, 0.071], ["O", 0.3495, 0.0484, 0.7509], ["Ti", 0.4346, 0.9233, 0.361], ["O", 0.695, 0.8137, 0.8159], ["O", 0.9031, 0.2867, 0.2862], ["O", 0.3087, 0.0648, 0.1549], ["O", 0.5135, 0.0593, 0.3377], ["O", 0.3735, 0.9463, 0.505], ["O", 0.8839, 0.8118, 0.9696], ["Si", 0.7511, 0.7566, 0.6978], ["O", 0.7506, 0.8549, 0.2116], ["O", 0.9278, 0.2931, 0.8665], ["O", 0.6112, 0.2471, 0.9239], ["O", 0.7692, 0.1542, 0.5186], ["O", 0.6505, 0.4577, 0.8379], ["Ti", 0.2349, 0.6403, 0.7311], ["Ti", 0.3469, 0.2126, 0.2013], ["Ti", 0.624, 0.8406, 0.1034], ["Ti", 0.081, 0.1193, 0.9338], ["O", 0.093, 0.4107, 0.9884], ["O", 0.4916, 0.8747, 0.7166], ["Si", 0.1901, 0.6801, 0.1045], ["Ti", 0.3493, 0.9195, 0.108], ["O", 0.2008, 0.0144, 0.9451], ["Si", 0.8187, 0.2658, 0.588], ["O", 0.7294, 0.9973, 0.3885], ["Si", 0.8066, 0.9728, 0.2725], ["O", 0.1181, 0.6966, 0.6467], ["O", 0.7685, 0.5213, 0.3084], ["O", 0.3805, 0.3791, 0.5003], ["Si", 0.9654, 0.8524, 0.4099], ["O", 0.947, 0.228, 0.6347], ["O", 0.6479, 0.678, 0.1757], ["Ti", 0.4645, 0.7839, 0.8417], ["O", 0.9248, 0.5904, 0.9069], ["O", 0.799, 0.0175, 0.7319], ["O", 0.7165, 0.8309, 0.5842], ["O", 0.3799, 0.1634, 0.9484], ["O", 0.8888, 0.7354, 0.377], ["O", 0.4952, 0.9024, 0.1755], ["Ti", 0.7992, 0.6697, 0.2604], ["O", 0.7595, 0.3064, 0.1095], ["O", 0.2982, 0.6951, 0.4198], ["O", 0.2505, 0.5541, 0.0813], ["Ti", 0.117, 0.2342, 0.6835], ["Ti", 0.519, 0.611, 0.1155], ["Si", 0.3333, 0.0403, 0.8899], ["O", 0.2865, 0.7783, 0.0761], ["O", 0.2306, 0.2156, 0.573], ["O", 0.4612, 0.1719, 0.5359], ["O", 0.2047, 0.2195, 0.8382], ["O", 0.6035, 0.0257, 0.5744], ["O", 0.7401, 0.2632, 0.7102], ["Ti", 0.7785, 0.3676, 0.3529]]}, "structure_after_r2scan": {"lattice_angstrom": [[11.119, -0.122, 0.473], [-0.122, 11.532, -0.068], [0.473, -0.068, 11.889]], "sites_fractional": [["O", 0.534, 0.7422, 0.0173], ["O", 0.5119, 0.778, 0.361], ["O", 0.0947, 0.8131, 0.4193], ["O", 0.8331, 0.3743, 0.5074], ["O", 0.9302, 0.4933, 0.7511], ["O", 0.3262, 0.3905, 0.9265], ["Si", 0.2208, 0.4211, 0.0281], ["Ti", 0.6145, 0.3132, 0.0618], ["Ti", 0.7627, 0.9754, 0.5649], ["Si", 0.2038, 0.7687, 0.3352], ["Si", 0.9462, 0.7101, 0.0298], ["Si", 0.4312, 0.6582, 0.3608], ["Ti", 0.0407, 0.4093, 0.8261], ["O", 0.1252, 0.5643, 0.8268], ["O", 0.4939, 0.2491, 0.152], ["O", 0.5231, 0.4871, 0.6411], ["Ti", 0.8877, 0.2162, 0.1524], ["O", 0.291, 0.8808, 0.2899], ["O", 0.4783, 0.5713, 0.4503], ["Ti", 0.4468, 0.9588, 0.6403], ["O", 0.8131, 0.0843, 0.2043], ["O", 0.6881, 0.9465, 0.0024], ["Ti", 0.8046, 0.9081, 0.8905], ["Si", 0.4131, 0.5124, 0.5634], ["O", 0.8649, 0.7765, 0.7657], ["O", 0.9156, 0.9278, 0.5214], ["O", 0.9469, 0.9376, 0.3031], ["O", 0.4063, 0.9401, 0.9575], ["O", 0.3252, 0.2471, 0.3488], ["O", 0.6995, 0.6294, 0.6986], ["Ti", 0.9711, 0.6399, 0.7838], ["Ti", 0.6132, 0.2943, 0.7878], ["O", 0.149, 0.6945, 0.2345], ["Ti", 0.8979, 0.1305, 0.7596], ["O", 0.1287, 0.3725, 0.6938], ["O", 0.0902, 0.728, 0.0269], ["O", 0.6737, 0.2703, 0.3576], ["O", 0.4519, 0.2797, 0.7624], ["Si", 0.3518, 0.2633, 0.4807], ["O", 0.0577, 0.0836, 0.7417], ["O", 0.2468, 0.3331, 0.1302], ["O", 0.0181, 0.1735, 0.0559], ["O", 0.4365, 0.6026, 0.2339], ["Ti", 0.6115, 0.1393, 0.4407], ["O", 0.3042, 0.7521, 0.852], ["O", 0.9063, 0.0447, 0.8992], ["O", 0.9035, 0.6649, 0.1552], ["Si", 0.5862, 0.5489, 0.7445], ["O", 0.4969, 0.6238, 0.8282], ["O", 0.3194, 0.5957, 0.6331], ["Si", 0.3398, 0.2683, 0.8583], ["O", 0.5779, 0.4652, 0.0546], ["O", 0.3596, 0.0309, 0.7587], ["Ti", 0.4343, 0.9178, 0.3681], ["O", 0.6593, 0.8251, 0.8296], ["O", 0.9163, 0.3085, 0.272], ["O", 0.3032, 0.0722, 0.1577], ["O", 0.5158, 0.0535, 0.3505], ["O", 0.3716, 0.924, 0.5122], ["O", 0.8807, 0.8277, 0.9947], ["Si", 0.7301, 0.7649, 0.7186], ["O", 0.7488, 0.8588, 0.2198], ["O", 0.9671, 0.2585, 0.8455], ["O", 0.6204, 0.2387, 0.9237], ["O", 0.7678, 0.1529, 0.5206], ["O", 0.6392, 0.4438, 0.8135], ["Ti", 0.2261, 0.6645, 0.7478], ["Ti", 0.3362, 0.2243, 0.1961], ["Ti", 0.6346, 0.8445, 0.1075], ["Ti", 0.0657, 0.1231, 0.9154], ["O", 0.0925, 0.4021, 0.9769], ["O", 0.4776, 0.8306, 0.7128], ["Si", 0.1951, 0.685, 0.1014], ["Ti", 0.3562, 0.927, 0.1197], ["O", 0.1851, 0.0198, 0.933], ["Si", 0.8345, 0.2589, 0.5809], ["O", 0.7287, 0.9885, 0.4012], ["Si", 0.8089, 0.9707, 0.2821], ["O", 0.0956, 0.7297, 0.7036], ["O", 0.7637, 0.5259, 0.3152], ["O", 0.3456, 0.3969, 0.5221], ["Si", 0.9578, 0.8521, 0.4108], ["O", 0.9654, 0.2132, 0.6127], ["O", 0.6613, 0.6773, 0.1649], ["Ti", 0.4631, 0.7769, 0.8609], ["O", 0.9147, 0.6196, 0.933], ["O", 0.7933, 0.0136, 0.7225], ["O", 0.7108, 0.8297, 0.6031], ["O", 0.3706, 0.1631, 0.9409], ["O", 0.8679, 0.7418, 0.3868], ["O", 0.5025, 0.9163, 0.1756], ["Ti", 0.7916, 0.6746, 0.2702], ["O", 0.7674, 0.2963, 0.0973], ["O", 0.2915, 0.6874, 0.4], ["O", 0.2425, 0.5561, 0.0673], ["Ti", 0.1318, 0.2194, 0.6692], ["Ti", 0.5358, 0.6081, 0.1049], ["Si", 0.3291, 0.0351, 0.8939], ["O", 0.3022, 0.7804, 0.0873], ["O", 0.2465, 0.1918, 0.5576], ["O", 0.4833, 0.2178, 0.5068], ["O", 0.208, 0.2223, 0.8192], ["O", 0.5859, 0.029, 0.5819], ["O", 0.7648, 0.2557, 0.7096], ["Ti", 0.7934, 0.3764, 0.3591]]}, "run_times": ["r²SCAN and HSE06 on the channel's crystal in our DFT code (4 atoms): 11 s on 16 vCPUs (Intel Xeon).", "melt, quench and vibrations of the glass with PET-MAD, 6 runs (105 atoms): 3,016 to 3,149 s each on 4 vCPUs (AMD EPYC).", "r²SCAN relaxation of the glass in our DFT code, 6 runs (105 atoms): 225 to 812 s each on 16 vCPUs (AMD EPYC, Intel Xeon).", "levels of the glass in our DFT code, once with HSE06 and twice with dielectric-dependent PBE0, 6 runs (105 atoms): 251 to 456 s each on 16 vCPUs (AMD EPYC, Intel Xeon).", "melt and quench of the insulator on the channel with PET-MAD, 10 runs (291 atoms): 1,363 to 3,841 s each on 16 vCPUs (AMD EPYC).", "r²SCAN relaxation of the stack in our DFT code, 10 runs (381 atoms): 324 to 1,009 s each on 16 vCPUs (AMD EPYC, Intel Xeon)."]}